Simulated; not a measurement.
{"formula": "LaIrSn3", "space_group": "I4mm", "property": "plasma frequency and Fermi velocity", "method": {"name": "r²SCAN", "program": "The DFT code and BoltzTraP2 26.3.1", "known_error": "In our tests on 28 metals, its plasma frequencies missed the measured ones by 13% in the median and were mostly too high, most of all in the magnets Fe and FeSn, at 1.7 and 2.6 times the measured."}, "notes": ["BoltzTraP2 interpolated the bands from 153 irreducible k-points. The sums over the Fermi surface are at 300 K, without spin–orbit coupling. The plasma frequency is Drude's, unscreened. All electrons are taken to have one mean free path λ, which isn't calculated. Correlations that make electrons heavier are left out."], "structure": {"cell": {"a": 4.794, "c": 10.992}, "sites": [["La", "2a", 0, 0, 0], ["Ir", "2a", 0, 0, 0.3304], ["Sn", "2a", 0, 0, 0.5618], ["Sn", "4b", 0, 0.5, 0.2361]], "relaxed_in": "r²SCAN", "starting_structure": "a calculated one from the Alexandria database"}, "values": {"plasma_frequency_eV": 3.22, "rms_fermi_velocity_1e5_m_per_s": 5.67, "resistivity_times_mean_free_path_1e-16_ohm_m2": 27.7, "lowest_plasma_frequency_eV": 3.08, "highest_plasma_frequency_eV": 3.49, "resistivity_times_mean_free_path_along_best_axis_1e-16_ohm_m2": 22.1, "resistivity_times_mean_free_path_along_worst_axis_1e-16_ohm_m2": 31.7}, "ground_state": {"method": "r²SCAN", "program": "dft", "energy_above_hull_meV_per_atom": 29, "magnetic_order": "none"}, "notes_on_the_results": {"notes": ["The plasma frequency is 3.08 eV in the ab plane and 3.49 along c, with a root mean square of 3.22. On their own k-mesh, these sums have 0.31 states per eV and atom at the Fermi level.", "The resistivity times λ is 31.7 × 10⁻¹⁶ Ω m² in the ab plane and 22.1 along c, with a harmonic mean of 27.7."]}, "run_times": {"this_property": ["r²SCAN single point with band energies, 3 runs (5 atoms, 400 k-points): from 19 s (bands at 66 k-points) to 77 s (bands at 320 k-points) on 4 vCPUs (Intel Xeon), summing to 2.4 min.", "BoltzTraP2, band interpolation and Boltzmann transport, 2 runs (5 atoms, 3 bands): 5 s (66 irreducible k-points) and 5 s (153 irreducible k-points) on 4 vCPUs (Intel Xeon).", "Together these used 10 vCPU-minutes."]}}